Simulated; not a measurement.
{"material": "amorphous SiO₂/largely crystalline HfO₂ with an oxide layer of 75% P and 25% Y", "family": "dipole layers between amorphous silica and largely crystalline hafnia", "design": {"dopant": "P", "codopant": "Y", "share": 25}, "added_cations_1e14_per_cm2": {"P": 5.44, "Y": 1.81}, "method": "Learned potentials made this structure. NEP89 quenched the two films, and PET-MAD relaxed them, and then, with every mass set to 25 u, melted the middle of the stack at 5000 K, held it at 3200 K for 4.5 ps, cooled it to 1400 K in 9 ps and then to 100 K, and relaxed it. r²SCAN at 500 eV (PAW, Γ point, dipole correction) then relaxed it for up to 12 steps, towards 0.12 eV/Å. Atoms tagged 0 stayed where the potentials put them, and those tagged 2 moved as one body. The undoped stacks' and crystalline oxides' values were calculated beforehand in the DFT code, with the same PAW files. A threshold shift is the vacuum step of a blank, which is the same stack with a layer of HfO₂, less this stack's. Each film's order is measured by the strongest Bragg peak of its outermost 12 cations, which is 1 in a perfect crystal. With only that many atoms, even a glass has a sizeable peak by chance. They are mostly atoms that are held during the melt, so either film can be less ordered nearer the layer. A cell counts only if a chain of bonds to oxygen joins the silica to the hafnia. By our own rule, a bond is within 1.25 times the sum of two covalent radii, or 3.1 Å for Ag, Cd, Hg, Tl, Pb, Bi and Po. This test wasn't applied to the blank's cells, or to those of the check against measurements. In trials with P alone, no chain of bonds joined the silica to the hafnia in 3 of 16 cells. The shift of such a cell is that of two separate faces with the oxide between them, and not of a bonded gate stack.", "check_against_measurements": "This method missed its check: for six elements, differences between mean shifts were 0.32 V off, where 0.25 was allowed and predicting no change gives 0.44. That supports a large change's direction, and not its size. The other quantities are unchecked. No measured shift was compared for P. Measured with Y alone, in other stacks: −0.14 V for 0.1 nm of its oxide, and −0.22 V for 0.7 nm (Zheng et al., IEEE Transactions on Electron Devices, 2022).", "limits": "There is no silicon channel, gate metal or fixed charge, and the layer was put at the interface by hand. The potentials have no explicit long-range electrostatics. PET-MAD's energies favour large dipoles more than r²SCAN's do, so it probably exaggerates differences between layers. The slab's free faces can set its gap. The melt's height is fixed by an assumed volume for each oxide, which the added thickness mostly repeats.", "zero_of_the_shifts": "The blank only adds HfO₂ to HfO₂, which should shift nothing, yet its vacuum step lies 0.26 ± 0.05 V from that of the stack with no layer, for an unknown cause. So the zero of these shifts is unsure by about that much, and those from the blank were mostly more negative than the measured ones.", "threshold_shift_of_all_cells_V": {"mean": -0.42, "standard_error": 0.111, "cells": 114, "mean_from_the_stack_with_no_layer": -0.139}, "r2SCAN": {"vacuum_step_hafnia_less_silica_eV": -1.938, "slab_gap_eV": 3.703, "highest_filled_state_shares": {"Si": 0.03, "O": 0.95, "Hf": 0.0, "P": 0.0, "Y": 0.01}, "lowest_empty_state_shares": {"Si": 0.0, "O": 0.47, "Hf": 0.52, "P": 0.0, "Y": 0.0}, "threshold_shift_V": 0.778, "largest_force_left_eV_per_angstrom": 0.114, "dopants": {"P": {"effective_coordination_number": 3.87, "oxygen_bond_angstrom": 1.534, "share_of_its_oxygens_on_Si": 0.09, "share_of_its_oxygens_on_Hf": 0.55}, "Y": {"effective_coordination_number": 5.24, "oxygen_bond_angstrom": 2.249, "share_of_its_oxygens_on_Si": 0.17, "share_of_its_oxygens_on_Hf": 0.42}}, "strongest_Bragg_peak_of_the_outermost": {"Hf": 0.95, "Si": 0.59}, "fewest_bonds_to_cut_to_part_the_films": 4, "Si_O_Si_bridges": 46, "oxygens_on_one_Si": 4, "O_O_bonds": 0}, "structure_from_the_learned_potentials": {"cell_angstrom": [10.5, 10.5, 31.0], "elements": "Si Si O O Si O Si O Si Si O O O O O O Si O O Si O O Si O O O O O Si O O O O Si O O Si Si O O Si O Si Si O O Si Si O O O O O O Si O O O O O O O Si O O Si O Si Si O O Si O O O O O O Hf O Hf O O O Hf O O O O O O O Hf O O Hf O O O Hf O Hf Hf Hf Hf O Hf O Hf Hf O Hf O O O O O Hf O O Hf Hf O O Hf Hf O O O O O O O O O Hf Hf O O O Hf O Hf Hf O O O O O P O Y P P P O Y P O O O O O O O O O O O P", "tags": "01010000111000011101111001001111111001100001110001010110001110011110111022211112211121111122122211112122122121122121211221212111121112221121111211111111111111111111111111", "positions_angstrom": [[4.026, 0.804, 6.428], [8.0, 3.827, 12.258], [7.85, 9.579, 5.582], [7.725, 6.726, 10.163], [6.425, 9.243, 6.34], [7.815, 1.216, 8.796], [9.622, 6.257, 6.258], [5.628, 2.714, 9.076], [4.804, 7.883, 11.033], [2.642, 2.623, 10.652], [1.304, 5.486, 11.919], [0.784, 2.546, 5.738], [5.471, 4.987, 5.789], [0.204, 5.222, 5.557], [9.85, 6.064, 7.876], [5.301, 7.628, 9.507], [6.881, 2.042, 9.901], [1.846, 10.094, 9.98], [6.724, 6.075, 7.85], [6.382, 6.435, 9.339], [10.354, 4.426, 9.999], [3.562, 3.921, 10.447], [0.395, 4.197, 11.523], [9.876, 7.841, 5.911], [8.093, 5.905, 5.748], [4.538, 9.463, 11.18], [2.8, 4.302, 5.677], [1.184, 4.244, 7.75], [7.524, 6.868, 11.779], [6.162, 1.035, 10.977], [1.59, 6.27, 9.419], [2.1, 2.133, 9.235], [7.306, 2.972, 13.405], [4.747, 4.046, 9.351], [5.694, 5.143, 10.015], [3.598, 0.368, 7.962], [8.024, 10.09, 8.706], [1.913, 6.658, 10.975], [6.01, 7.457, 12.038], [4.524, 2.376, 6.272], [1.084, 0.961, 6.041], [5.212, 10.276, 5.956], [9.383, 9.387, 6.152], [8.749, 9.499, 11.756], [9.63, 3.878, 12.432], [3.569, 1.409, 11.105], [1.238, 4.073, 6.138], [2.177, 0.593, 8.751], [4.113, 4.438, 7.929], [4.524, 0.626, 13.208], [6.049, 7.687, 5.941], [3.467, 7.001, 11.281], [2.629, 0.649, 5.56], [8.198, 9.547, 10.208], [4.787, 0.492, 11.586], [6.734, 9.429, 7.942], [9.28, 9.691, 7.757], [1.032, 0.646, 7.628], [7.689, 3.151, 10.768], [1.415, 2.924, 11.641], [1.09, 7.986, 11.317], [10.432, 10.447, 5.459], [4.257, 4.004, 6.372], [7.908, 10.344, 12.794], [7.59, 5.396, 12.409], [1.252, 9.567, 11.414], [10.27, 10.108, 11.701], [0.467, 5.274, 8.77], [3.047, 0.242, 13.781], [8.655, 7.925, 12.238], [2.24, 9.894, 12.687], [6.55, 6.152, 6.255], [5.5, 9.81, 24.729], [7.966, 8.39, 23.386], [2.95, 9.933, 24.842], [4.316, 10.375, 20.009], [2.555, 1.763, 18.96], [0.335, 1.17, 22.925], [3.516, 4.81, 20.83], [10.473, 9.961, 24.885], [9.802, 1.387, 24.532], [3.46, 10.104, 15.25], [0.286, 8.207, 22.888], [0.337, 0.786, 19.37], [9.569, 4.724, 24.399], [2.042, 9.74, 21.116], [5.608, 3.442, 17.038], [10.41, 5.034, 19.834], [7.64, 6.331, 21.383], [0.061, 4.926, 22.673], [3.061, 6.591, 24.77], [7.99, 4.539, 23.215], [9.763, 0.723, 17.66], [0.565, 3.05, 24.679], [8.435, 6.416, 24.86], [6.721, 9.995, 23.159], [7.909, 7.163, 18.409], [8.107, 1.418, 16.678], [4.725, 6.404, 20.643], [0.711, 2.894, 19.584], [5.53, 1.334, 22.923], [3.82, 8.309, 20.866], [4.205, 8.273, 24.28], [1.895, 3.046, 23.153], [6.133, 10.062, 19.18], [2.718, 8.3, 22.866], [1.606, 9.996, 23.236], [4.614, 3.273, 20.015], [4.257, 1.087, 24.533], [2.136, 10.279, 19.269], [2.876, 8.245, 19.044], [9.627, 8.066, 24.437], [0.375, 6.476, 24.741], [7.505, 4.745, 16.612], [2.795, 4.838, 22.925], [9.477, 2.59, 18.367], [5.782, 1.777, 25.541], [5.894, 1.964, 21.019], [6.798, 0.056, 21.009], [8.652, 2.996, 25.241], [6.931, 6.365, 23.343], [8.832, 4.358, 21.198], [8.04, 0.906, 23.811], [2.041, 3.363, 21.087], [4.324, 4.974, 24.434], [6.563, 6.303, 19.723], [5.25, 8.525, 22.485], [6.332, 1.716, 18.916], [2.815, 5.353, 18.982], [3.481, 3.051, 24.604], [7.295, 2.952, 21.672], [5.316, 4.989, 22.717], [2.155, 6.612, 21.114], [5.553, 6.803, 24.717], [2.735, 1.182, 23.012], [1.688, 6.5, 23.172], [7.636, 3.076, 17.878], [1.251, 7.117, 17.346], [6.013, 4.329, 25.221], [7.56, 4.428, 19.46], [4.261, 2.266, 18.137], [6.015, 10.418, 15.397], [1.14, 6.472, 19.376], [6.842, 2.844, 24.301], [1.029, 3.409, 15.195], [1.074, 3.865, 17.665], [8.352, 9.654, 18.502], [9.862, 2.77, 21.004], [4.602, 0.328, 17.41], [0.664, 8.369, 16.654], [9.958, 1.652, 14.166], [3.627, 6.707, 17.155], [4.784, 9.941, 16.084], [8.966, 8.214, 18.381], [1.948, 3.896, 16.432], [0.986, 8.544, 15.244], [7.682, 1.161, 14.367], [0.713, 1.882, 14.909], [3.107, 2.885, 16.584], [5.797, 8.232, 19.593], [9.551, 8.23, 16.888], [2.023, 1.449, 14.192], [5.541, 5.719, 17.967], [5.193, 5.603, 15.585], [0.646, 1.228, 16.295], [2.471, 5.232, 16.016], [4.795, 8.521, 16.6], [0.927, 9.596, 17.594], [10.09, 7.965, 19.366], [5.98, 4.949, 16.654]]}, "structure_after_r2SCAN": {"cell_angstrom": [10.5, 10.5, 31.0], "elements": "Si Si O O Si O Si O Si Si O O O O O O Si O O Si O O Si O O O O O Si O O O O Si O O Si Si O O Si O Si Si O O Si Si O O O O O O Si O O O O O O O Si O O Si O Si Si O O Si O O O O O O Hf O Hf O O O Hf O O O O O O O Hf O O Hf O O O Hf O Hf Hf Hf Hf O Hf O Hf Hf O Hf O O O O O Hf O O Hf Hf O O Hf Hf O O O O O O O O O Hf Hf O O O Hf O Hf Hf O O O O O P O Y P P P O Y P O O O O O O O O O O O P", "tags": "01010000111000011101111001001111111001100001110001010110001110011110111022211112211121111122122211112122122121122121211221212111121112221121111211111111111111111111111111", "positions_angstrom": [[4.026, 0.804, 6.428], [8.001, 3.816, 12.267], [7.85, 9.579, 5.582], [7.722, 6.708, 10.169], [6.425, 9.243, 6.34], [7.815, 1.216, 8.796], [9.622, 6.257, 6.258], [5.628, 2.714, 9.076], [4.804, 7.871, 11.012], [2.654, 2.614, 10.687], [1.304, 5.475, 11.926], [0.784, 2.546, 5.738], [5.471, 4.987, 5.789], [0.204, 5.222, 5.557], [9.85, 6.064, 7.876], [5.3, 7.606, 9.494], [6.88, 2.041, 9.894], [1.87, 10.094, 9.994], [6.724, 6.075, 7.85], [6.384, 6.416, 9.337], [10.351, 4.429, 10.005], [3.564, 3.913, 10.456], [0.393, 4.188, 11.525], [9.876, 7.841, 5.911], [8.093, 5.905, 5.748], [4.53, 9.453, 11.124], [2.8, 4.302, 5.677], [1.184, 4.244, 7.75], [7.52, 6.855, 11.78], [6.168, 1.015, 10.956], [1.611, 6.243, 9.419], [2.129, 2.118, 9.268], [7.335, 2.952, 13.432], [4.74, 4.041, 9.35], [5.694, 5.13, 10.017], [3.598, 0.368, 7.962], [8.024, 10.09, 8.706], [1.923, 6.633, 10.971], [6.008, 7.458, 12.028], [4.524, 2.376, 6.272], [1.084, 0.961, 6.041], [5.212, 10.276, 5.956], [9.383, 9.387, 6.152], [8.777, 9.477, 11.742], [9.628, 3.876, 12.438], [3.572, 1.422, 11.214], [1.238, 4.073, 6.138], [2.177, 0.593, 8.751], [4.113, 4.438, 7.929], [4.608, 0.505, 13.214], [6.049, 7.687, 5.941], [3.473, 6.986, 11.284], [2.629, 0.649, 5.56], [8.219, 9.539, 10.205], [4.806, 0.465, 11.574], [6.734, 9.429, 7.942], [9.28, 9.691, 7.757], [1.032, 0.646, 7.628], [7.677, 3.137, 10.788], [1.41, 2.918, 11.654], [1.09, 7.958, 11.291], [10.432, 10.447, 5.459], [4.257, 4.004, 6.372], [7.943, 10.342, 12.775], [7.577, 5.384, 12.419], [1.282, 9.531, 11.413], [10.304, 10.074, 11.722], [0.467, 5.274, 8.77], [3.14, 0.106, 13.785], [8.656, 7.91, 12.239], [2.284, 9.789, 12.705], [6.55, 6.152, 6.255], [5.737, 9.724, 24.761], [8.203, 8.305, 23.418], [3.188, 9.848, 24.874], [4.49, 10.234, 20.026], [2.75, 1.647, 19.028], [0.58, 1.098, 22.967], [3.662, 4.714, 20.808], [10.71, 9.876, 24.917], [10.039, 1.301, 24.564], [3.59, 9.984, 15.26], [0.52, 8.113, 22.928], [0.52, 0.68, 19.375], [9.806, 4.639, 24.431], [2.228, 9.654, 21.155], [5.748, 3.373, 17.105], [10.604, 4.931, 19.856], [7.851, 6.25, 21.402], [0.299, 4.85, 22.71], [3.299, 6.505, 24.802], [8.227, 4.453, 23.247], [9.898, 0.622, 17.683], [0.803, 2.964, 24.711], [8.672, 6.331, 24.892], [6.959, 9.909, 23.191], [8.043, 7.064, 18.411], [8.272, 1.354, 16.684], [4.906, 6.292, 20.685], [0.891, 2.768, 19.617], [5.767, 1.249, 22.955], [4.042, 8.22, 20.885], [4.442, 8.188, 24.312], [2.132, 2.96, 23.185], [6.318, 9.961, 19.224], [2.955, 8.214, 22.898], [1.844, 9.911, 23.268], [4.799, 3.189, 20.032], [4.494, 1.001, 24.565], [2.305, 10.157, 19.303], [3.031, 8.126, 19.093], [9.864, 7.98, 24.469], [0.612, 6.391, 24.773], [7.652, 4.653, 16.641], [3.032, 4.753, 22.957], [9.611, 2.459, 18.448], [6.02, 1.692, 25.573], [6.095, 1.899, 21.049], [6.973, -0.024, 21.039], [8.89, 2.911, 25.273], [7.168, 6.28, 23.374], [9.042, 4.275, 21.226], [8.278, 0.821, 23.843], [2.227, 3.264, 21.119], [4.562, 4.888, 24.466], [6.739, 6.196, 19.766], [5.49, 8.431, 22.524], [6.505, 1.611, 18.941], [2.96, 5.25, 18.983], [3.718, 2.965, 24.636], [7.506, 2.857, 21.711], [5.579, 4.891, 22.772], [2.326, 6.504, 21.142], [5.791, 6.717, 24.749], [2.972, 1.096, 23.044], [1.926, 6.415, 23.204], [7.8, 2.982, 17.901], [1.416, 7.006, 17.365], [6.25, 4.244, 25.253], [7.754, 4.334, 19.492], [4.423, 2.14, 18.149], [6.157, 10.296, 15.404], [1.309, 6.398, 19.412], [7.079, 2.758, 24.333], [1.165, 3.283, 15.215], [1.235, 3.68, 17.687], [8.514, 9.541, 18.512], [10.058, 2.677, 21.058], [4.757, 0.22, 17.415], [0.828, 8.259, 16.674], [10.064, 1.595, 14.142], [3.77, 6.592, 17.126], [4.921, 9.826, 16.084], [9.118, 8.097, 18.382], [2.1, 3.731, 16.448], [1.154, 8.439, 15.269], [7.779, 1.14, 14.352], [0.82, 1.767, 14.899], [3.254, 2.711, 16.591], [5.989, 8.136, 19.667], [9.712, 8.1, 16.903], [2.131, 1.325, 14.208], [5.695, 5.646, 18.004], [5.345, 5.502, 15.624], [0.73, 1.09, 16.274], [2.627, 5.071, 16.059], [4.929, 8.412, 16.619], [1.075, 9.476, 17.626], [10.227, 7.844, 19.383], [6.133, 4.866, 16.698]]}, "notes_on_the_results": {"note": "This is one small cell. Its step scatters from cell to cell by 0.6 to 1.2 V, depending on the layer, so only the mean of many is a prediction. A state's shares are as the DFT code divides it among the atoms, and another division would give other shares. In 26 of the 114 cells in the mean, cutting 3 bonds or fewer would part the two films. The other 88 have a mean shift of −0.44 ± 0.13 V."}, "run_times": ["melt and quench of 2 cells with the learned potential PET-MAD, 64 runs (170 atoms): 2,610 to 5,539 s each on 4 vCPUs (AMD EPYC, Intel Xeon).", "r²SCAN relaxation, 128 runs (170 atoms): 126 to 662 s each on 16 vCPUs (AMD EPYC, Intel Xeon).", "HSE06 single point, 3 runs (170 atoms): 481 to 887 s each on 16 vCPUs (AMD EPYC, Intel Xeon)."]}